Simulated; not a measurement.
{"material": "amorphous Al₀.₅B₀.₅O₀.₃₃N₀.₇₈ on GaN", "family": "amorphous insulators on GaN and silicon carbide", "design": {"channel": "GaN", "host": "Al", "guest": "B", "share": 0.5, "nitrogen": 0.7}, "what": "one periodic stack of amorphous Al₀.₅B₀.₅O₀.₃₃N₀.₇₈ and GaN(0001), with two interfaces", "formula": "Al37Ga120B37H18N182O27", "method": "Quenched from the melt with the learned potential PET-MAD, and partly relaxed in r²SCAN with the channel's inner planes held. The barriers use this stack's line-up, HSE06 edges for the channel, and dielectric-dependent PBE0 edges for the vibrating glass. The channel is two mirrored halves, whose backs are capped with hydrogen and face each other across a gap.", "check_against_measurements": {"summary": "Barriers for holes were compared with 18 photoemission values from three groups, mostly of simple oxides on GaN. A change of insulator within one group's values was 0.63 eV off, against 1.03 eV for predicting no change, but among the metal oxides alone it was hardly better than predicting no change. Barriers for electrons failed the same check (1.6 eV off, no better than no change), and oxynitrides, the interface's own dipole and the other properties are unchecked.", "properties": {"barrier for holes": {"bar": "missed, with an error in a change of 0.63 eV, where 0.5 was allowed and predicting no change gives 1.03", "least_change_taken_as_resolved": "0.65 eV"}}, "failed": {"barrier for electrons": "an error in a change of 1.63 eV, against a bar of 0.50 and 1.60 for predicting no change"}}, "known_limit": "Against 12 measured cases on GaN and SiC, ten of this method's conduction edges were within about 0.8 eV, as often high as low. MgO's was about 3 eV too low, and that of an oxide of Al and Ti 1.5 eV too high. So a change in the barrier for electrons between insulators was no better than predicting none.", "caveats": ["By our own rule, a cell is partly crystallised if its cations' strongest Bragg peak is over half a perfect crystal's. Glassy ones have 0.15 to 0.4 of it, and some lie between.", "The hybrid's gaps of these glasses can miss those of real films by about 2 eV either way. Silica's is 9.9 eV against a measured 8.9 (Afanas'ev and Stesmans, 2000), and MgO's barriers on GaN are 2.3 eV for holes and 0.1 for electrons, against a measured 1.2 and 2.8 (Supardan and colleagues, 2019)."], "quench_ps": 13.8, "partly_crystallised": false, "strongest_bragg_peak_of_the_cations": 0.161, "barriers_ev": {"electrons": 3.101, "holes": -0.987}, "r2scan_gap_at_one_k_point_ev": 0.032, "largest_force_left_ev_angstrom": 0.112, "structure_from_learned_potential": {"lattice_angstrom": [[9.567, 5.524, 0.0], [-9.567, 5.524, 0.0], [0.0, 0.0, 48.628]], "sites_fractional": [["Ga", 0.0038, 0.5118, 0.5786], ["Ga", 0.1637, 0.8363, 0.5754], ["Ga", 0.9983, 0.0037, 0.5733], ["Ga", 0.1732, 0.3384, 0.5759], ["Ga", 0.3326, 0.6756, 0.5809], ["Ga", 0.3358, 0.1668, 0.5758], ["Ga", 0.5009, 0.5066, 0.5792], ["Ga", 0.6738, 0.8482, 0.5793], ["Ga", 0.5002, 0.002, 0.5763], ["Ga", 0.6605, 0.3344, 0.5798], ["Ga", 0.8315, 0.6678, 0.5698], ["Ga", 0.838, 0.1774, 0.5761], ["N", 0.1686, 0.6712, 0.5633], ["N", 0.333, 0.0002, 0.5621], ["N", 0.1687, 0.1694, 0.5634], ["N", 0.3351, 0.5096, 0.565], ["N", 0.5021, 0.8352, 0.5651], ["N", 0.5005, 0.34, 0.5643], ["N", 0.6672, 0.6752, 0.5653], ["N", 0.8359, 0.0096, 0.562], ["N", 0.6684, 0.1733, 0.5647], ["N", 0.8278, 0.4976, 0.5644], ["N", 0.9964, 0.8362, 0.5623], ["N", 0.0067, 0.3447, 0.565], ["Ga", 0.1679, 0.6668, 0.5238], ["Ga", 0.3336, 0.9998, 0.5228], ["Ga", 0.1679, 0.1677, 0.5229], ["Ga", 0.3338, 0.5025, 0.5243], ["Ga", 0.4994, 0.8327, 0.5244], ["Ga", 0.5007, 0.3347, 0.524], ["Ga", 0.6643, 0.6677, 0.5234], ["Ga", 0.8325, 0.0007, 0.5226], ["Ga", 0.6666, 0.1675, 0.5239], ["Ga", 0.8325, 0.4971, 0.5232], ["Ga", 0.0014, 0.8347, 0.5218], ["Ga", 0.0013, 0.3352, 0.5239], ["N", 0.0, 0.5, 0.5104], ["N", 0.1667, 0.8333, 0.5104], ["N", 0.0, 0.0, 0.5104], ["N", 0.1667, 0.3333, 0.5104], ["N", 0.3333, 0.6667, 0.5104], ["N", 0.3333, 0.1667, 0.5104], ["N", 0.5, 0.5, 0.5104], ["N", 0.6667, 0.8333, 0.5104], ["N", 0.5, 0.0, 0.5104], ["N", 0.6667, 0.3333, 0.5104], ["N", 0.8333, 0.6667, 0.5104], ["N", 0.8333, 0.1667, 0.5104], ["Ga", 0.0, 0.5, 0.4702], ["Ga", 0.1667, 0.8333, 0.4702], ["Ga", 0.0, 0.0, 0.4702], ["Ga", 0.1667, 0.3333, 0.4702], ["Ga", 0.3333, 0.6667, 0.4702], ["Ga", 0.3333, 0.1667, 0.4702], ["Ga", 0.5, 0.5, 0.4702], ["Ga", 0.6667, 0.8333, 0.4702], ["Ga", 0.5, 0.0, 0.4702], ["Ga", 0.6667, 0.3333, 0.4702], ["Ga", 0.8333, 0.6667, 0.4702], ["Ga", 0.8333, 0.1667, 0.4702], ["N", 0.1667, 0.6667, 0.457], ["N", 0.3333, 1.0, 0.457], ["N", 0.1667, 0.1667, 0.457], ["N", 0.3333, 0.5, 0.457], ["N", 0.5, 0.8333, 0.457], ["N", 0.5, 0.3333, 0.457], ["N", 0.6667, 0.6667, 0.457], ["N", 0.8333, 1.0, 0.457], ["N", 0.6667, 0.1667, 0.457], ["N", 0.8333, 0.5, 0.457], ["N", 0.0, 0.8333, 0.457], ["N", 1.0, 0.3333, 0.457], ["Ga", 0.1667, 0.6667, 0.4168], ["Ga", 0.3333, 1.0, 0.4168], ["Ga", 0.1667, 0.1667, 0.4168], ["Ga", 0.3333, 0.5, 0.4168], ["Ga", 0.5, 0.8333, 0.4168], ["Ga", 0.5, 0.3333, 0.4168], ["Ga", 0.6667, 0.6667, 0.4168], ["Ga", 0.8333, 1.0, 0.4168], ["Ga", 0.6667, 0.1667, 0.4168], ["Ga", 0.8333, 0.5, 0.4168], ["Ga", 0.0, 0.8333, 0.4168], ["Ga", 1.0, 0.3333, 0.4168], ["N", 0.0, 0.5, 0.4036], ["N", 0.1667, 0.8333, 0.4036], ["N", 0.0, 0.0, 0.4036], ["N", 0.1667, 0.3333, 0.4036], ["N", 0.3333, 0.6667, 0.4036], ["N", 0.3333, 0.1667, 0.4036], ["N", 0.5, 0.5, 0.4036], ["N", 0.6667, 0.8333, 0.4036], ["N", 0.5, 0.0, 0.4036], ["N", 0.6667, 0.3333, 0.4036], ["N", 0.8333, 0.6667, 0.4036], ["N", 0.8333, 0.1667, 0.4036], ["Ga", 0.0, 0.5, 0.3633], ["Ga", 0.1667, 0.8333, 0.3633], ["Ga", 0.0, 0.0, 0.3633], ["Ga", 0.1667, 0.3333, 0.3633], ["Ga", 0.3333, 0.6667, 0.3633], ["Ga", 0.3333, 0.1667, 0.3633], ["Ga", 0.5, 0.5, 0.3633], ["Ga", 0.6667, 0.8333, 0.3633], ["Ga", 0.5, 0.0, 0.3633], ["Ga", 0.6667, 0.3333, 0.3633], ["Ga", 0.8333, 0.6667, 0.3633], ["Ga", 0.8333, 0.1667, 0.3633], ["N", 0.1667, 0.6667, 0.3502], ["N", 0.3333, 1.0, 0.3502], ["N", 0.1667, 0.1667, 0.3502], ["N", 0.3333, 0.5, 0.3502], ["N", 0.5, 0.8333, 0.3502], ["N", 0.5, 0.3333, 0.3502], ["N", 0.6667, 0.6667, 0.3502], ["N", 0.8333, 1.0, 0.3502], ["N", 0.6667, 0.1667, 0.3502], ["N", 0.8333, 0.5, 0.3502], ["N", 0.0, 0.8333, 0.3502], ["N", 1.0, 0.3333, 0.3502], ["H", 0.3333, 1.0, 0.3292], ["H", 0.1667, 0.1667, 0.3292], ["H", 0.3333, 0.5, 0.3292], ["H", 0.5, 0.8333, 0.3292], ["H", 0.6667, 0.6667, 0.3292], ["H", 0.6667, 0.1667, 0.3292], ["H", 0.8333, 0.5, 0.3292], ["H", 0.0, 0.8333, 0.3292], ["H", 1.0, 0.3333, 0.3292], ["Ga", 0.0006, 0.4955, 0.9996], ["Ga", 0.1614, 0.8166, 0.9995], ["Ga", 0.003, 0.9993, 0.0046], ["Ga", 0.1677, 0.3322, 0.0007], ["Ga", 0.3319, 0.6622, 0.0018], ["Ga", 0.3256, 0.1532, 0.0021], ["Ga", 0.4998, 0.5015, 0.0009], ["Ga", 0.6704, 0.829, 0.9992], ["Ga", 0.4976, 0.9945, 0.9984], ["Ga", 0.6663, 0.3313, 0.0055], ["Ga", 0.8292, 0.6649, 0.9995], ["Ga", 0.8416, 0.1726, 0.9983], ["N", 0.1647, 0.6581, 0.0152], ["N", 0.3316, 0.9904, 0.0133], ["N", 0.1698, 0.1674, 0.0148], ["N", 0.3329, 0.4976, 0.0147], ["N", 0.5031, 0.8318, 0.0115], ["N", 0.4958, 0.3268, 0.0116], ["N", 0.6666, 0.6647, 0.0144], ["N", 0.8335, 0.002, 0.0126], ["N", 0.6675, 0.1628, 0.0109], ["N", 0.8334, 0.499, 0.0122], ["N", 0.9993, 0.828, 0.0127], ["N", 0.9991, 0.3304, 0.0144], ["Ga", 0.1665, 0.6656, 0.0543], ["Ga", 0.3329, 0.9976, 0.0535], ["Ga", 0.1675, 0.1681, 0.0546], ["Ga", 0.3327, 0.4998, 0.0541], ["Ga", 0.5005, 0.8328, 0.0529], ["Ga", 0.4983, 0.3331, 0.054], ["Ga", 0.6669, 0.667, 0.0538], ["Ga", 0.8324, 0.0005, 0.0534], ["Ga", 0.6671, 0.1644, 0.0535], ["Ga", 0.8357, 0.5018, 0.0538], ["Ga", 0.0004, 0.8317, 0.0536], ["Ga", 0.0001, 0.3333, 0.0538], ["N", 0.0, 0.5, 0.0666], ["N", 0.1667, 0.8333, 0.0666], ["N", 0.0, 0.0, 0.0666], ["N", 0.1667, 0.3333, 0.0666], ["N", 0.3333, 0.6667, 0.0666], ["N", 0.3333, 0.1667, 0.0666], ["N", 0.5, 0.5, 0.0666], ["N", 0.6667, 0.8333, 0.0666], ["N", 0.5, 0.0, 0.0666], ["N", 0.6667, 0.3333, 0.0666], ["N", 0.8333, 0.6667, 0.0666], ["N", 0.8333, 0.1667, 0.0666], ["Ga", 0.0, 0.5, 0.1068], ["Ga", 0.1667, 0.8333, 0.1068], ["Ga", 0.0, 0.0, 0.1068], ["Ga", 0.1667, 0.3333, 0.1068], ["Ga", 0.3333, 0.6667, 0.1068], ["Ga", 0.3333, 0.1667, 0.1068], ["Ga", 0.5, 0.5, 0.1068], ["Ga", 0.6667, 0.8333, 0.1068], ["Ga", 0.5, 0.0, 0.1068], ["Ga", 0.6667, 0.3333, 0.1068], ["Ga", 0.8333, 0.6667, 0.1068], ["Ga", 0.8333, 0.1667, 0.1068], ["N", 0.1667, 0.6667, 0.12], ["N", 0.3333, 1.0, 0.12], ["N", 0.1667, 0.1667, 0.12], ["N", 0.3333, 0.5, 0.12], ["N", 0.5, 0.8333, 0.12], ["N", 0.5, 0.3333, 0.12], ["N", 0.6667, 0.6667, 0.12], ["N", 0.8333, 1.0, 0.12], ["N", 0.6667, 0.1667, 0.12], ["N", 0.8333, 0.5, 0.12], ["N", 0.0, 0.8333, 0.12], ["N", 1.0, 0.3333, 0.12], ["Ga", 0.1667, 0.6667, 0.1602], ["Ga", 0.3333, 1.0, 0.1602], ["Ga", 0.1667, 0.1667, 0.1602], ["Ga", 0.3333, 0.5, 0.1602], ["Ga", 0.5, 0.8333, 0.1602], ["Ga", 0.5, 0.3333, 0.1602], ["Ga", 0.6667, 0.6667, 0.1602], ["Ga", 0.8333, 1.0, 0.1602], ["Ga", 0.6667, 0.1667, 0.1602], ["Ga", 0.8333, 0.5, 0.1602], ["Ga", 0.0, 0.8333, 0.1602], ["Ga", 1.0, 0.3333, 0.1602], ["N", 0.0, 0.5, 0.1734], ["N", 0.1667, 0.8333, 0.1734], ["N", 0.0, 0.0, 0.1734], ["N", 0.1667, 0.3333, 0.1734], ["N", 0.3333, 0.6667, 0.1734], ["N", 0.3333, 0.1667, 0.1734], ["N", 0.5, 0.5, 0.1734], ["N", 0.6667, 0.8333, 0.1734], ["N", 0.5, 0.0, 0.1734], ["N", 0.6667, 0.3333, 0.1734], ["N", 0.8333, 0.6667, 0.1734], ["N", 0.8333, 0.1667, 0.1734], ["Ga", 0.0, 0.5, 0.2136], ["Ga", 0.1667, 0.8333, 0.2136], ["Ga", 0.0, 0.0, 0.2136], ["Ga", 0.1667, 0.3333, 0.2136], ["Ga", 0.3333, 0.6667, 0.2136], ["Ga", 0.3333, 0.1667, 0.2136], ["Ga", 0.5, 0.5, 0.2136], ["Ga", 0.6667, 0.8333, 0.2136], ["Ga", 0.5, 0.0, 0.2136], ["Ga", 0.6667, 0.3333, 0.2136], ["Ga", 0.8333, 0.6667, 0.2136], ["Ga", 0.8333, 0.1667, 0.2136], ["N", 0.1667, 0.6667, 0.2268], ["N", 0.3333, 1.0, 0.2268], ["N", 0.1667, 0.1667, 0.2268], ["N", 0.3333, 0.5, 0.2268], ["N", 0.5, 0.8333, 0.2268], ["N", 0.5, 0.3333, 0.2268], ["N", 0.6667, 0.6667, 0.2268], ["N", 0.8333, 1.0, 0.2268], ["N", 0.6667, 0.1667, 0.2268], ["N", 0.8333, 0.5, 0.2268], ["N", 0.0, 0.8333, 0.2268], ["N", 1.0, 0.3333, 0.2268], ["H", 0.3333, 1.0, 0.2478], ["H", 0.1667, 0.1667, 0.2478], ["H", 0.3333, 0.5, 0.2478], ["H", 0.5, 0.8333, 0.2478], ["H", 0.6667, 0.6667, 0.2478], ["H", 0.6667, 0.1667, 0.2478], ["H", 0.8333, 0.5, 0.2478], ["H", 0.0, 0.8333, 0.2478], ["H", 1.0, 0.3333, 0.2478], ["O", 0.7638, 0.8321, 0.7241], ["B", 0.4627, 0.8104, 0.7685], ["N", 0.1829, 0.5892, 0.6664], ["N", 0.3903, 0.6576, 0.771], ["B", 0.0358, 0.4284, 0.7363], ["Al", 0.8675, 0.5693, 0.87], ["N", 0.5021, 0.8487, 0.9097], ["N", 0.9749, 0.1388, 0.8566], ["O", 0.4394, 0.4502, 0.8739], ["N", 0.3946, 0.0755, 0.7155], ["B", 0.8674, 0.3237, 0.8038], ["N", 0.0881, 0.3458, 0.8912], ["O", 0.5836, 0.58, 0.6769], ["B", 0.7714, 0.2729, 0.7303], ["Al", 0.2691, 0.669, 0.7464], ["N", 0.1845, 0.5194, 0.8146], ["O", 0.2249, 0.3205, 0.6148], ["N", 0.4809, 0.0129, 0.6164], ["N", 0.9234, 0.1057, 0.7575], ["B", 0.436, 0.171, 0.8022], ["N", 0.3785, 0.0335, 0.8121], ["Al", 0.9518, 0.2629, 0.6903], ["N", 0.2843, 0.6451, 0.8834], ["O", 0.9926, 0.0346, 0.6131], ["Al", 0.7463, 0.084, 0.7651], ["Al", 0.4845, 0.991, 0.7336], ["N", 0.1999, 0.3533, 0.8471], ["N", 0.6005, 0.2804, 0.6186], ["N", 0.7193, 0.347, 0.7463], ["B", 0.9384, 0.7422, 0.6649], ["B", 0.8432, 0.7506, 0.8578], ["B", 0.1467, 0.0749, 0.952], ["N", 0.4645, 0.5183, 0.8133], ["Al", 0.2016, 0.2198, 0.696], ["B", 0.7969, 0.9009, 0.8285], ["N", 0.897, 0.2152, 0.9571], ["B", 0.7797, 0.1781, 0.9372], ["O", 0.8874, 0.7383, 0.8865], ["N", 0.1467, 0.7831, 0.7143], ["B", 0.0865, 0.273, 0.8665], ["N", 0.1716, 0.7702, 0.9619], ["B", 0.8626, 0.0377, 0.6165], ["N", 0.6032, 0.9142, 0.7737], ["B", 0.4647, 0.1394, 0.6174], ["B", 0.1914, 0.6907, 0.8708], ["Al", 0.8727, 0.0162, 0.9478], ["B", 0.5829, 0.3053, 0.645], ["N", 0.2548, 0.8444, 0.8674], ["Al", 0.5934, 0.9477, 0.6381], ["N", 0.7699, 0.6187, 0.8457], ["N", 0.318, 0.7114, 0.6198], ["B", 0.1154, 0.3867, 0.8258], ["Al", 0.9081, 0.9989, 0.727], ["N", 0.8671, 0.0672, 0.6911], ["Al", 0.2817, 0.4691, 0.8842], ["O", 0.6585, 0.5378, 0.7197], ["N", 0.8695, 0.8007, 0.6742], ["N", 0.3536, 0.5987, 0.718], ["O", 0.0849, 0.0287, 0.8797], ["N", 0.9005, 0.4726, 0.8076], ["O", 0.3875, 0.3734, 0.7684], ["O", 0.6076, 0.3891, 0.9124], ["O", 0.3015, 0.6405, 0.9617], ["Al", 0.6358, 0.8329, 0.9269], ["O", 0.1548, 0.0953, 0.9246], ["O", 0.4844, 0.5229, 0.9647], ["N", 0.9864, 0.5524, 0.6154], ["B", 0.3035, 0.9271, 0.8895], ["N", 0.3188, 0.5108, 0.6499], ["B", 0.6551, 0.2612, 0.7708], ["Al", 0.6082, 0.8973, 0.8102], ["B", 0.041, 0.6661, 0.7302], ["N", 0.7245, 0.9264, 0.6155], ["N", 0.7526, 0.229, 0.7875], ["Al", 0.6788, 0.0084, 0.6974], ["Al", 0.9787, 0.9943, 0.6785], ["N", 0.4418, 0.7964, 0.827], ["B", 0.2793, 0.6184, 0.6418], ["N", 0.9128, 0.3347, 0.7206], ["Al", 0.5263, 0.4167, 0.6959], ["O", 0.5554, 0.7982, 0.6569], ["Al", 0.7233, 0.7006, 0.7007], ["Al", 0.3725, 0.6258, 0.8081], ["N", 0.8798, 0.1793, 0.6157], ["N", 0.1318, 0.8283, 0.6136], ["N", 0.6876, 0.693, 0.9187], ["B", 0.8816, 0.2551, 0.637], ["Al", 0.2769, 0.9264, 0.7821], ["Al", 0.2969, 0.941, 0.9486], ["O", 0.6956, 0.7841, 0.8151], ["B", 0.4411, 0.73, 0.7111], ["B", 0.044, 0.6936, 0.6238], ["N", 0.7374, 0.5595, 0.7852], ["B", 0.819, 0.5171, 0.7963], ["N", 0.362, 0.8577, 0.7587], ["Al", 0.9869, 0.4287, 0.8842], ["O", 0.0234, 0.0316, 0.9659], ["Al", 0.3798, 0.3781, 0.8404], ["B", 0.8297, 0.7877, 0.9069], ["O", 0.7894, 0.6483, 0.9622], ["Al", 0.7564, 0.5265, 0.7471], ["N", 0.042, 0.4938, 0.961], ["N", 0.4816, 0.5185, 0.6173], ["Al", 0.5226, 0.6339, 0.6486], ["B", 0.9808, 0.0173, 0.8617], ["Al", 0.3265, 0.4929, 0.9509], ["Al", 0.3929, 0.2035, 0.7452], ["Al", 0.179, 0.1427, 0.6264], ["B", 0.3972, 0.7503, 0.8956], ["Al", 0.538, 0.0322, 0.9241], ["N", 0.1265, 0.3675, 0.7475], ["B", 0.0299, 0.2348, 0.7536], ["O", 0.9185, 0.6595, 0.7361], ["N", 0.0171, 0.6877, 0.6568], ["N", 0.5072, 0.8681, 0.7095], ["Al", 0.1959, 0.9644, 0.723], ["B", 0.0483, 0.0175, 0.9064], ["Al", 0.1895, 0.7551, 0.6804], ["N", 0.082, 0.5699, 0.7418], ["B", 0.2134, 0.469, 0.6725], ["B", 0.425, 0.3915, 0.7957], ["Al", 0.9994, 0.5095, 0.6508], ["O", 0.608, 0.0602, 0.6682], ["B", 0.7272, 0.711, 0.9502], ["N", 0.4179, 0.2829, 0.8135], ["N", 0.8272, 0.4245, 0.8931], ["N", 0.8838, 0.8879, 0.849], ["Al", 0.0811, 0.6011, 0.8187], ["N", 0.3324, 0.1335, 0.6151], ["N", 0.7863, 0.0211, 0.8232], ["N", 0.537, 0.2873, 0.671], ["N", 0.1616, 0.343, 0.9619], ["N", 0.6833, 0.1173, 0.7295], ["O", 0.1412, 0.1154, 0.6614], ["N", 0.1417, 0.3432, 0.6863], ["N", 0.9058, 0.9295, 0.9164], ["O", 0.3799, 0.5037, 0.9168], ["O", 0.2333, 0.0255, 0.7585], ["B", 0.7066, 0.3482, 0.9106], ["N", 0.051, 0.5923, 0.8617], ["Al", 0.6613, 0.6101, 0.8144], ["N", 0.3568, 0.9944, 0.9129], ["N", 0.7152, 0.8315, 0.9609], ["O", 0.7256, 0.0298, 0.9319], ["Al", 0.5378, 0.4979, 0.9061], ["B", 0.1665, 0.6351, 0.9595], ["N", 0.509, 0.2043, 0.7746], ["Al", 0.3037, 0.8744, 0.6273], ["N", 0.6903, 0.2204, 0.9251], ["O", 0.4732, 0.9971, 0.9601], ["Al", 0.3341, 0.8769, 0.8306], ["B", 0.0403, 0.3579, 0.9583], ["N", 0.9597, 0.2882, 0.8212], ["B", 0.8994, 0.1483, 0.8328], ["B", 0.3421, 0.4411, 0.6262], ["Al", 0.3281, 0.4496, 0.7413], ["O", 0.1737, 0.7782, 0.8082], ["N", 0.0822, 0.0387, 0.7119], ["O", 0.3166, 0.9149, 0.6638], ["N", 0.3638, 0.3224, 0.7173], ["N", 0.895, 0.3274, 0.6596], ["Al", 0.4622, 0.085, 0.68], ["O", 0.2589, 0.074, 0.9647]]}, "structure_after_r2scan": {"lattice_angstrom": [[9.567, 5.524, 0.0], [-9.567, 5.524, 0.0], [0.0, 0.0, 48.628]], "sites_fractional": [["Ga", 0.004, 0.5108, 0.5788], ["Ga", 0.165, 0.8351, 0.5757], ["Ga", 0.9986, 0.0022, 0.5734], ["Ga", 0.1731, 0.336, 0.5762], ["Ga", 0.3316, 0.6715, 0.5807], ["Ga", 0.3357, 0.1657, 0.5758], ["Ga", 0.5012, 0.5044, 0.579], ["Ga", 0.6744, 0.847, 0.5795], ["Ga", 0.4998, 0.999, 0.5766], ["Ga", 0.6603, 0.3316, 0.58], ["Ga", 0.8325, 0.6666, 0.5706], ["Ga", 0.8385, 0.1762, 0.5764], ["N", 0.1683, 0.6696, 0.563], ["N", 0.334, 0.9991, 0.562], ["N", 0.1688, 0.1677, 0.5631], ["N", 0.3347, 0.5065, 0.5646], ["N", 0.5021, 0.8332, 0.565], ["N", 0.5011, 0.3381, 0.5641], ["N", 0.668, 0.674, 0.5651], ["N", 0.8369, 0.0092, 0.5619], ["N", 0.6684, 0.1707, 0.5647], ["N", 0.8275, 0.4959, 0.5644], ["N", 0.9972, 0.8351, 0.5623], ["N", 0.0072, 0.3435, 0.5649], ["Ga", 0.1677, 0.6665, 0.5239], ["Ga", 0.3337, 0.9997, 0.523], ["Ga", 0.1679, 0.1676, 0.523], ["Ga", 0.3335, 0.5021, 0.5244], ["Ga", 0.4994, 0.8325, 0.5246], ["Ga", 0.5008, 0.3345, 0.5241], ["Ga", 0.6646, 0.6678, 0.5238], ["Ga", 0.8327, 0.0008, 0.5228], ["Ga", 0.6666, 0.1672, 0.5241], ["Ga", 0.8322, 0.4969, 0.5235], ["Ga", 0.0012, 0.8345, 0.5222], ["Ga", 0.0015, 0.3353, 0.5241], ["N", 0.0, 0.5, 0.5104], ["N", 0.1667, 0.8333, 0.5104], ["N", 0.0, 0.0, 0.5104], ["N", 0.1667, 0.3333, 0.5104], ["N", 0.3333, 0.6667, 0.5104], ["N", 0.3333, 0.1667, 0.5104], ["N", 0.5, 0.5, 0.5104], ["N", 0.6667, 0.8333, 0.5104], ["N", 0.5, 0.0, 0.5104], ["N", 0.6667, 0.3333, 0.5104], ["N", 0.8333, 0.6667, 0.5104], ["N", 0.8333, 0.1667, 0.5104], ["Ga", 0.0, 0.5, 0.4702], ["Ga", 0.1667, 0.8333, 0.4702], ["Ga", 0.0, 0.0, 0.4702], ["Ga", 0.1667, 0.3333, 0.4702], ["Ga", 0.3333, 0.6667, 0.4702], ["Ga", 0.3333, 0.1667, 0.4702], ["Ga", 0.5, 0.5, 0.4702], ["Ga", 0.6667, 0.8333, 0.4702], ["Ga", 0.5, 0.0, 0.4702], ["Ga", 0.6667, 0.3333, 0.4702], ["Ga", 0.8333, 0.6667, 0.4702], ["Ga", 0.8333, 0.1667, 0.4702], ["N", 0.1667, 0.6667, 0.457], ["N", 0.3333, 1.0, 0.457], ["N", 0.1667, 0.1667, 0.457], ["N", 0.3333, 0.5, 0.457], ["N", 0.5, 0.8333, 0.457], ["N", 0.5, 0.3333, 0.457], ["N", 0.6667, 0.6667, 0.457], ["N", 0.8333, 1.0, 0.457], ["N", 0.6667, 0.1667, 0.457], ["N", 0.8333, 0.5, 0.457], ["N", 0.0, 0.8333, 0.457], ["N", 1.0, 0.3333, 0.457], ["Ga", 0.1667, 0.6667, 0.4168], ["Ga", 0.3333, 1.0, 0.4168], ["Ga", 0.1667, 0.1667, 0.4168], ["Ga", 0.3333, 0.5, 0.4168], ["Ga", 0.5, 0.8333, 0.4168], ["Ga", 0.5, 0.3333, 0.4168], ["Ga", 0.6667, 0.6667, 0.4168], ["Ga", 0.8333, 1.0, 0.4168], ["Ga", 0.6667, 0.1667, 0.4168], ["Ga", 0.8333, 0.5, 0.4168], ["Ga", 0.0, 0.8333, 0.4168], ["Ga", 1.0, 0.3333, 0.4168], ["N", 0.0, 0.5, 0.4036], ["N", 0.1667, 0.8333, 0.4036], ["N", 0.0, 0.0, 0.4036], ["N", 0.1667, 0.3333, 0.4036], ["N", 0.3333, 0.6667, 0.4036], ["N", 0.3333, 0.1667, 0.4036], ["N", 0.5, 0.5, 0.4036], ["N", 0.6667, 0.8333, 0.4036], ["N", 0.5, 0.0, 0.4036], ["N", 0.6667, 0.3333, 0.4036], ["N", 0.8333, 0.6667, 0.4036], ["N", 0.8333, 0.1667, 0.4036], ["Ga", 0.0, 0.5, 0.3633], ["Ga", 0.1667, 0.8333, 0.3633], ["Ga", 0.0, 0.0, 0.3633], ["Ga", 0.1667, 0.3333, 0.3633], ["Ga", 0.3333, 0.6667, 0.3633], ["Ga", 0.3333, 0.1667, 0.3633], ["Ga", 0.5, 0.5, 0.3633], ["Ga", 0.6667, 0.8333, 0.3633], ["Ga", 0.5, 0.0, 0.3633], ["Ga", 0.6667, 0.3333, 0.3633], ["Ga", 0.8333, 0.6667, 0.3633], ["Ga", 0.8333, 0.1667, 0.3633], ["N", 0.1667, 0.6667, 0.3502], ["N", 0.3333, 1.0, 0.3502], ["N", 0.1667, 0.1667, 0.3502], ["N", 0.3333, 0.5, 0.3502], ["N", 0.5, 0.8333, 0.3502], ["N", 0.5, 0.3333, 0.3502], ["N", 0.6667, 0.6667, 0.3502], ["N", 0.8333, 1.0, 0.3502], ["N", 0.6667, 0.1667, 0.3502], ["N", 0.8333, 0.5, 0.3502], ["N", 0.0, 0.8333, 0.3502], ["N", 1.0, 0.3333, 0.3502], ["H", 0.3333, 1.0, 0.3292], ["H", 0.1667, 0.1667, 0.3292], ["H", 0.3333, 0.5, 0.3292], ["H", 0.5, 0.8333, 0.3292], ["H", 0.6667, 0.6667, 0.3292], ["H", 0.6667, 0.1667, 0.3292], ["H", 0.8333, 0.5, 0.3292], ["H", 0.0, 0.8333, 0.3292], ["H", 1.0, 0.3333, 0.3292], ["Ga", 0.9991, 0.4954, 0.9993], ["Ga", 0.1607, 0.8171, 0.9992], ["Ga", 0.0018, 0.9993, 0.0041], ["Ga", 0.1672, 0.3323, 0.0005], ["Ga", 0.3314, 0.6624, 0.0014], ["Ga", 0.3252, 0.1536, 0.0018], ["Ga", 0.4991, 0.5007, 0.0007], ["Ga", 0.6692, 0.8285, 0.9988], ["Ga", 0.4973, 0.9953, 0.9982], ["Ga", 0.6652, 0.3311, 0.0016], ["Ga", 0.8281, 0.6642, 0.999], ["Ga", 0.8407, 0.1729, 0.9983], ["N", 0.1641, 0.6583, 0.015], ["N", 0.3306, 0.9902, 0.0132], ["N", 0.1685, 0.167, 0.0147], ["N", 0.3323, 0.4981, 0.0146], ["N", 0.502, 0.8316, 0.0115], ["N", 0.4951, 0.3264, 0.0117], ["N", 0.6662, 0.6647, 0.0144], ["N", 0.8329, 0.0018, 0.0126], ["N", 0.667, 0.163, 0.011], ["N", 0.8324, 0.4988, 0.012], ["N", 0.9986, 0.8284, 0.0125], ["N", 0.9989, 0.3312, 0.0143], ["Ga", 0.1663, 0.6655, 0.054], ["Ga", 0.3329, 0.9978, 0.0533], ["Ga", 0.1675, 0.1682, 0.0544], ["Ga", 0.3328, 0.4998, 0.0539], ["Ga", 0.5005, 0.8331, 0.0527], ["Ga", 0.499, 0.3329, 0.0534], ["Ga", 0.6668, 0.6669, 0.0537], ["Ga", 0.8322, 0.0007, 0.0532], ["Ga", 0.667, 0.1653, 0.0529], ["Ga", 0.8345, 0.5009, 0.0532], ["Ga", 1.0, 0.8315, 0.0533], ["Ga", 1.0, 0.3334, 0.0536], ["N", 0.0, 0.5, 0.0666], ["N", 0.1667, 0.8333, 0.0666], ["N", 0.0, 0.0, 0.0666], ["N", 0.1667, 0.3333, 0.0666], ["N", 0.3333, 0.6667, 0.0666], ["N", 0.3333, 0.1667, 0.0666], ["N", 0.5, 0.5, 0.0666], ["N", 0.6667, 0.8333, 0.0666], ["N", 0.5, 0.0, 0.0666], ["N", 0.6667, 0.3333, 0.0666], ["N", 0.8333, 0.6667, 0.0666], ["N", 0.8333, 0.1667, 0.0666], ["Ga", 0.0, 0.5, 0.1068], ["Ga", 0.1667, 0.8333, 0.1068], ["Ga", 0.0, 0.0, 0.1068], ["Ga", 0.1667, 0.3333, 0.1068], ["Ga", 0.3333, 0.6667, 0.1068], ["Ga", 0.3333, 0.1667, 0.1068], ["Ga", 0.5, 0.5, 0.1068], ["Ga", 0.6667, 0.8333, 0.1068], ["Ga", 0.5, 0.0, 0.1068], ["Ga", 0.6667, 0.3333, 0.1068], ["Ga", 0.8333, 0.6667, 0.1068], ["Ga", 0.8333, 0.1667, 0.1068], ["N", 0.1667, 0.6667, 0.12], ["N", 0.3333, 1.0, 0.12], ["N", 0.1667, 0.1667, 0.12], ["N", 0.3333, 0.5, 0.12], ["N", 0.5, 0.8333, 0.12], ["N", 0.5, 0.3333, 0.12], ["N", 0.6667, 0.6667, 0.12], ["N", 0.8333, 1.0, 0.12], ["N", 0.6667, 0.1667, 0.12], ["N", 0.8333, 0.5, 0.12], ["N", 0.0, 0.8333, 0.12], ["N", 1.0, 0.3333, 0.12], ["Ga", 0.1667, 0.6667, 0.1602], ["Ga", 0.3333, 1.0, 0.1602], ["Ga", 0.1667, 0.1667, 0.1602], ["Ga", 0.3333, 0.5, 0.1602], ["Ga", 0.5, 0.8333, 0.1602], ["Ga", 0.5, 0.3333, 0.1602], ["Ga", 0.6667, 0.6667, 0.1602], ["Ga", 0.8333, 1.0, 0.1602], ["Ga", 0.6667, 0.1667, 0.1602], ["Ga", 0.8333, 0.5, 0.1602], ["Ga", 0.0, 0.8333, 0.1602], ["Ga", 1.0, 0.3333, 0.1602], ["N", 0.0, 0.5, 0.1734], ["N", 0.1667, 0.8333, 0.1734], ["N", 0.0, 0.0, 0.1734], ["N", 0.1667, 0.3333, 0.1734], ["N", 0.3333, 0.6667, 0.1734], ["N", 0.3333, 0.1667, 0.1734], ["N", 0.5, 0.5, 0.1734], ["N", 0.6667, 0.8333, 0.1734], ["N", 0.5, 0.0, 0.1734], ["N", 0.6667, 0.3333, 0.1734], ["N", 0.8333, 0.6667, 0.1734], ["N", 0.8333, 0.1667, 0.1734], ["Ga", 0.0, 0.5, 0.2136], ["Ga", 0.1667, 0.8333, 0.2136], ["Ga", 0.0, 0.0, 0.2136], ["Ga", 0.1667, 0.3333, 0.2136], ["Ga", 0.3333, 0.6667, 0.2136], ["Ga", 0.3333, 0.1667, 0.2136], ["Ga", 0.5, 0.5, 0.2136], ["Ga", 0.6667, 0.8333, 0.2136], ["Ga", 0.5, 0.0, 0.2136], ["Ga", 0.6667, 0.3333, 0.2136], ["Ga", 0.8333, 0.6667, 0.2136], ["Ga", 0.8333, 0.1667, 0.2136], ["N", 0.1667, 0.6667, 0.2268], ["N", 0.3333, 1.0, 0.2268], ["N", 0.1667, 0.1667, 0.2268], ["N", 0.3333, 0.5, 0.2268], ["N", 0.5, 0.8333, 0.2268], ["N", 0.5, 0.3333, 0.2268], ["N", 0.6667, 0.6667, 0.2268], ["N", 0.8333, 1.0, 0.2268], ["N", 0.6667, 0.1667, 0.2268], ["N", 0.8333, 0.5, 0.2268], ["N", 0.0, 0.8333, 0.2268], ["N", 1.0, 0.3333, 0.2268], ["H", 0.3333, 1.0, 0.2478], ["H", 0.1667, 0.1667, 0.2478], ["H", 0.3333, 0.5, 0.2478], ["H", 0.5, 0.8333, 0.2478], ["H", 0.6667, 0.6667, 0.2478], ["H", 0.6667, 0.1667, 0.2478], ["H", 0.8333, 0.5, 0.2478], ["H", 0.0, 0.8333, 0.2478], ["H", 1.0, 0.3333, 0.2478], ["O", 0.7696, 0.8309, 0.7241], ["B", 0.4598, 0.8254, 0.7715], ["N", 0.1851, 0.5846, 0.6664], ["N", 0.3979, 0.6785, 0.7762], ["B", 0.0406, 0.4302, 0.7362], ["Al", 0.863, 0.571, 0.8699], ["N", 0.5041, 0.8535, 0.9083], ["N", 0.974, 0.1412, 0.8572], ["O", 0.4393, 0.4511, 0.8744], ["N", 0.397, 0.0708, 0.7156], ["B", 0.8682, 0.3318, 0.8054], ["N", 0.0834, 0.3464, 0.8921], ["O", 0.5848, 0.577, 0.6771], ["B", 0.7762, 0.2766, 0.7304], ["Al", 0.2747, 0.6634, 0.7498], ["N", 0.1853, 0.5267, 0.8165], ["O", 0.2256, 0.3169, 0.6143], ["N", 0.4784, 0.0072, 0.6161], ["N", 0.9235, 0.1064, 0.7581], ["B", 0.4364, 0.1767, 0.8022], ["N", 0.3803, 0.0391, 0.8122], ["Al", 0.9565, 0.2611, 0.691], ["N", 0.2796, 0.6463, 0.8839], ["O", 0.9944, 0.0335, 0.6126], ["Al", 0.7505, 0.0936, 0.7664], ["Al", 0.491, 0.99, 0.7347], ["N", 0.1995, 0.3578, 0.8486], ["N", 0.5999, 0.2752, 0.6182], ["N", 0.7224, 0.3488, 0.7463], ["B", 0.9422, 0.7401, 0.6657], ["B", 0.8421, 0.7547, 0.8574], ["B", 0.1444, 0.0763, 0.9519], ["N", 0.4633, 0.5227, 0.815], ["Al", 0.2043, 0.2143, 0.6962], ["B", 0.7973, 0.9063, 0.828], ["N", 0.896, 0.2165, 0.9571], ["B", 0.7762, 0.1804, 0.9377], ["O", 0.884, 0.7408, 0.8864], ["N", 0.1406, 0.7807, 0.7135], ["B", 0.0838, 0.2735, 0.8676], ["N", 0.1711, 0.7712, 0.9615], ["B", 0.8663, 0.039, 0.6165], ["N", 0.5992, 0.9331, 0.7752], ["B", 0.4618, 0.1337, 0.6173], ["B", 0.1874, 0.6928, 0.8718], ["Al", 0.8696, 0.0178, 0.9473], ["B", 0.5858, 0.302, 0.6448], ["N", 0.2517, 0.8475, 0.8681], ["Al", 0.5971, 0.9483, 0.6386], ["N", 0.7684, 0.6227, 0.8455], ["N", 0.3107, 0.7001, 0.619], ["B", 0.1154, 0.3937, 0.8276], ["Al", 0.911, 0.9982, 0.728], ["N", 0.8697, 0.0656, 0.691], ["Al", 0.2786, 0.4706, 0.8843], ["O", 0.6698, 0.5368, 0.7188], ["N", 0.8692, 0.7967, 0.6736], ["N", 0.3666, 0.6002, 0.7224], ["O", 0.0825, 0.0285, 0.8797], ["N", 0.9008, 0.4806, 0.8088], ["O", 0.3914, 0.3877, 0.7691], ["O", 0.6038, 0.3901, 0.9136], ["O", 0.3009, 0.6412, 0.9616], ["Al", 0.6321, 0.8332, 0.9266], ["O", 0.1523, 0.0943, 0.9245], ["O", 0.4827, 0.5213, 0.9647], ["N", 0.9832, 0.5494, 0.6155], ["B", 0.301, 0.9309, 0.89], ["N", 0.32, 0.5056, 0.6496], ["B", 0.6578, 0.2675, 0.7713], ["Al", 0.6091, 0.9067, 0.8116], ["B", 0.0459, 0.6674, 0.7314], ["N", 0.7275, 0.9304, 0.6148], ["N", 0.7565, 0.2389, 0.7881], ["Al", 0.6844, 0.0112, 0.6985], ["Al", 0.9791, 0.9898, 0.6794], ["N", 0.4474, 0.8076, 0.8303], ["B", 0.2797, 0.6127, 0.6417], ["N", 0.9176, 0.3382, 0.7202], ["Al", 0.5329, 0.4139, 0.6964], ["O", 0.5485, 0.7912, 0.6545], ["Al", 0.7263, 0.6984, 0.701], ["Al", 0.3753, 0.634, 0.8123], ["N", 0.8863, 0.1823, 0.6155], ["N", 0.1331, 0.8251, 0.6135], ["N", 0.6849, 0.6938, 0.9186], ["B", 0.8868, 0.255, 0.6373], ["Al", 0.2761, 0.9287, 0.7827], ["Al", 0.2973, 0.944, 0.9484], ["O", 0.6946, 0.7911, 0.8143], ["B", 0.4511, 0.7302, 0.7143], ["B", 0.043, 0.6911, 0.6241], ["N", 0.7335, 0.5612, 0.7857], ["B", 0.8167, 0.5236, 0.798], ["N", 0.3563, 0.8584, 0.7584], ["Al", 0.9819, 0.4282, 0.8842], ["O", 0.02, 0.0325, 0.9657], ["Al", 0.3787, 0.3796, 0.8411], ["B", 0.8267, 0.7892, 0.9067], ["O", 0.7902, 0.6514, 0.9619], ["Al", 0.7615, 0.5289, 0.7482], ["N", 0.0416, 0.4948, 0.9607], ["N", 0.4825, 0.5159, 0.6168], ["Al", 0.5217, 0.628, 0.649], ["B", 0.9796, 0.0192, 0.8616], ["Al", 0.3266, 0.4944, 0.9507], ["Al", 0.3978, 0.1972, 0.7445], ["Al", 0.1791, 0.1386, 0.6269], ["B", 0.3964, 0.7542, 0.8947], ["Al", 0.5389, 0.033, 0.9239], ["N", 0.1294, 0.3657, 0.7473], ["B", 0.0312, 0.235, 0.7545], ["O", 0.9271, 0.6627, 0.7396], ["N", 0.0212, 0.687, 0.6568], ["N", 0.5146, 0.8669, 0.71], ["Al", 0.1967, 0.9609, 0.7236], ["B", 0.045, 0.0176, 0.9062], ["Al", 0.1946, 0.7514, 0.6814], ["N", 0.0903, 0.5714, 0.7419], ["B", 0.2148, 0.4634, 0.6723], ["B", 0.4252, 0.399, 0.7964], ["Al", 0.0003, 0.5079, 0.6514], ["O", 0.6115, 0.0573, 0.6683], ["B", 0.7254, 0.712, 0.9499], ["N", 0.4153, 0.286, 0.8136], ["N", 0.8208, 0.4234, 0.8924], ["N", 0.8841, 0.8917, 0.8482], ["Al", 0.0808, 0.6075, 0.8199], ["N", 0.3316, 0.1315, 0.6145], ["N", 0.7891, 0.0285, 0.823], ["N", 0.5401, 0.2837, 0.6708], ["N", 0.1611, 0.3446, 0.9618], ["N", 0.688, 0.1206, 0.7294], ["O", 0.1412, 0.1088, 0.6615], ["N", 0.1465, 0.3392, 0.6862], ["N", 0.9024, 0.9314, 0.9161], ["O", 0.3791, 0.5079, 0.9168], ["O", 0.2354, 0.0279, 0.7585], ["B", 0.7036, 0.3504, 0.9108], ["N", 0.0474, 0.5962, 0.8625], ["Al", 0.6587, 0.6154, 0.8148], ["N", 0.358, 0.9992, 0.9132], ["N", 0.7123, 0.8319, 0.9606], ["O", 0.7201, 0.0308, 0.9328], ["Al", 0.536, 0.4991, 0.9062], ["B", 0.1661, 0.6365, 0.9593], ["N", 0.5112, 0.2111, 0.7746], ["Al", 0.3031, 0.8654, 0.6278], ["N", 0.6889, 0.2232, 0.9253], ["O", 0.4719, 0.9972, 0.9601], ["Al", 0.336, 0.8853, 0.8317], ["B", 0.0394, 0.3584, 0.958], ["N", 0.9599, 0.2961, 0.8229], ["B", 0.9007, 0.1545, 0.8336], ["B", 0.3437, 0.437, 0.6259], ["Al", 0.3254, 0.4342, 0.7402], ["O", 0.1762, 0.7841, 0.809], ["N", 0.0837, 0.0367, 0.7122], ["O", 0.3198, 0.9087, 0.6638], ["N", 0.368, 0.3165, 0.717], ["N", 0.8977, 0.3259, 0.6598], ["Al", 0.4666, 0.0805, 0.6808], ["O", 0.2557, 0.0743, 0.9649]]}, "definitions": "The barrier for holes is the channel's valence edge less the insulator's, and that for electrons is the insulator's conduction edge less the channel's. By our own rule, the glass's valence edge passes over one filled level for every 20 anions, which in oxides usually puts it 0.2 to 0.7 eV under the highest, and with nitrogen can put it further. Its conduction edge passes over up to as many empty levels that are spread over fewer than ten atoms.", "run_times": ["r²SCAN and HSE06 on the channel's crystal (4 atoms): 11 s on 16 vCPUs (Intel Xeon).", "melt, quench and vibrations of the glass with PET-MAD, 6 runs (139 atoms): 1,760 to 4,435 s each on 4 vCPUs (AMD EPYC, Intel Xeon).", "r²SCAN relaxation of the glass in the DFT code, 6 runs (139 atoms): 171 to 433 s each on 16 vCPUs (AMD EPYC, Intel Xeon).", "levels of the glass in the DFT code, once with HSE06 and twice with dielectric-dependent PBE0, 6 runs (139 atoms): 123 to 656 s each on 16 vCPUs (AMD EPYC, Intel Xeon).", "melt and quench of the insulator on the channel with PET-MAD, 10 runs (331 atoms): 2,403 to 5,247 s each on 16 vCPUs (AMD EPYC).", "r²SCAN relaxation of the stack in the DFT code, 10 runs (421 atoms): 452 to 1,083 s each on 16 vCPUs (AMD EPYC, Intel Xeon)."]}